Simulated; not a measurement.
{"formula": "Ac4N2Se2S", "space_group": "C2/m", "property": "orbital make-up of the electronic states", "method": {"name": "r²SCAN+rVV10, with Löwdin's projections of the states", "program": "our DFT code", "known_error": "In our tests on 61 crystals, our DFT code and VASP agreed within 0.05 eV on a centre and 1 point on a share nine times in ten, but another choice of orbitals often changes a share by 10 to 60% of itself, and typically moves a centre by 0.1 eV, or by 0.3 for an early metal's d and 0.7 for a metal's p."}, "notes": ["Our DFT code projects the states on free atoms' orbitals, made orthogonal by Löwdin's method, and our own script averages over energy, so counts and shares are approximate.", "A shell's centre is the mean energy of the middle 80% of its filled states, over all its element's atoms, and its marks are the means around their 10% and 90% points. Its count includes its share of the bonds, so a formally empty shell has one too.", "What a shell has below the lowest energy that is counted, as in the 2s bands of N, O and F, is left out, so its count can be short.", "Energies are from the valence-band top, and states are counted down to −12 eV. A shell may have gaps between its marks, so its centre is a mean and needn't be a level. Weight in a distant band can pull a mark far out, and the centre too.", "The shares of the highest filled and the lowest empty state are means over any states that are degenerate with them. Those within 0.3 eV can differ, since a flatter band nearby can outweigh that state.", "The rest of the states lies in shells that aren't named, such as most elements' outer s, or in no orbital, as between the atoms. Most metals' empty p shells aren't projected on, so their neighbours' counts and shares take in part of that weight.", "The d shell of Ac is wide enough to take in part of the neighbours' states, so its weight in the filled states can be too high.", "The f shell of Ac is empty in the free atom, so its count is mixed in from other states, and its weight in the filled states depends much on the projection.", "r²SCAN puts the empty f levels of Ac too low, so their share of the lowest empty states can be too high.", "These states are calculated without spin–orbit coupling, which would split Se 4p.", "The remaining notes are on the crystal's structure and ground state.", "The gap in r²SCAN+rVV10 is typically 20 to 30% too narrow, by our tests."], "values": {"filled_shells": {"Ac 6d": {"electrons_per_atom": 1.6, "centre_eV": -2.36, "lower_mark_eV": -8.8, "upper_mark_eV": -0.7}, "Ac 5f": {"electrons_per_atom": 0.5, "centre_eV": -2.14, "lower_mark_eV": -9.8, "upper_mark_eV": -0.4}, "N 2p": {"electrons_per_atom": 3.8, "centre_eV": -0.92, "lower_mark_eV": -1.9, "upper_mark_eV": -0.3}, "Se 4p": {"electrons_per_atom": 4.6, "centre_eV": -1.83, "lower_mark_eV": -2.9, "upper_mark_eV": -0.7}, "S 3p": {"electrons_per_atom": 4.4, "centre_eV": -2.83, "lower_mark_eV": -3.5, "upper_mark_eV": -1.4}}, "shares_within_0.3_eV_of_the_valence_band_top_percent": {"N 2p": 58, "Se 4p": 14, "Ac 5f": 10, "Ac 6d": 9, "S 3p": 4, "the rest": 6}, "shares_within_0.3_eV_of_the_conduction_band_bottom_percent": {"Ac 6d": 84, "Ac 5f": 5, "N 2p": 4, "Se 4p": 2, "the rest": 5}, "shares_of_the_highest_filled_state_percent": {"N 2p": 54, "Se 4p": 17, "S 3p": 12, "Ac 5f": 10, "Ac 6d": 3, "the rest": 4}, "shares_of_the_lowest_empty_state_percent": {"Ac 6d": 81, "N 2p": 7, "Ac 5f": 4, "Se 4p": 3, "the rest": 5}}, "structure": {"cell": {"a": 16.003, "b": 4.195, "c": 7.639, "beta": 109.54}, "sites": [["Ac", "4i", 0.2135, 0, 0.1744], ["Ac", "4i", 0.4657, 0, 0.2453], ["N", "4i", 0.3282, 0, 0.0167], ["Se", "4i", 0.1259, 0, 0.5371], ["S", "2a", 0, 0, 0]], "relaxed_in": "r²SCAN+rVV10", "starting_structure": "a calculated one from the Alexandria database"}, "ground_state": {"method": "r²SCAN+rVV10", "program": "our DFT code", "energy_above_hull_meV_per_atom": 17, "magnetic_order": "none"}, "run_times": {"this_property": ["Our DFT code, r²SCAN+rVV10 single point with density of states (9 atoms, 144 k-points, 1,568-point k-mesh for the density of states): 2.2 min on 16 vCPUs (Intel Xeon)."]}}